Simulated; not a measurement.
{"formula": "BaHgSe2", "space_group": "Pmc2_1", "property": "point defect", "of": {"defect": "interstitial H"}, "method": {"name": "DD-RSH-CAM supercell at one k-point, with the atoms held where r²SCAN+rVV10 left them after a search in PBEsol, and corrected for its size", "program": "VASP 6.6.1, with our DFT code for the band gap and the permittivities, and pydefect 0.10.1 for the correction", "known_error": "Hydrogen's levels were 0.13 eV from measured ones on average in eight semiconductors."}, "notes": ["Charges from +1 to −1 were calculated, in a supercell of 64 atoms whose images lie 11.6 Å apart. There, at one mean-value k-point, away from Γ, VASP relaxed eleven defect structures with PBEsol, and then, with r²SCAN+rVV10, the best at each charge that the defect held. A relaxation stops, often at its first step in the second functional, once it is predicted to gain under 4 meV more in the first or 8 meV in the second, and that gain is counted. One that runs out of steps may have up to 50 meV left. The size correction (after Kumagai and Oba) uses a static permittivity of 13.6 to 16.4 by axis.", "Only its likeliest places were calculated, so a lower one may have been missed. Only the nearest neighbours are listed, so longer bonds may be left out.", "The remaining notes are on the crystal's structure and ground state.", "Without spin–orbit coupling, a narrow gap in r²SCAN+rVV10 of a compound of Sb, Te, Hg or Tl can be too wide as well as too narrow."], "values": {"host_band_gap_eV": 1.9, "stable_charges": [1, -1], "transition_levels": [{"charges": "+1/-1", "above_valence_band_eV": 1.5, "below_conduction_band_eV": 0.4}]}, "structure": {"cell": {"a": 4.374, "b": 14.906, "c": 7.608}, "sites": [["Ba", "2a", 0, 0.1012, 0], ["Ba", "2a", 0, 0.3916, 0.3201], ["Hg", "2b", 0.5, 0.1433, 0.5066], ["Hg", "2b", 0.5, 0.3515, 0.8395], ["Se", "2a", 0, 0.2263, 0.621], ["Se", "2b", 0.5, 0.0164, 0.2755], ["Se", "2b", 0.5, 0.2603, 0.1116], ["Se", "2b", 0.5, 0.4701, 0.6113]], "relaxed_in": "r²SCAN+rVV10", "starting_structure": "a measured one from the Crystallography Open Database"}, "ground_state": {"method": "r²SCAN+rVV10", "program": "our DFT code", "energy_above_hull_meV_per_atom": 0, "magnetic_order": "none"}, "notes_on_the_results": {"notes": ["VASP then ran DD-RSH-CAM on two of the defect's structures and on the perfect cell, with the atoms held. Those are the states that were stable in r²SCAN or might become so, and the hybrid hasn't tested any other charge. The valence-band top is the perfect cell's highest level, moved by r²SCAN's step from its k-point to the true top, and the gap of 1.9 eV is DD-RSH-CAM's by our DFT code. These values leave out spin–orbit coupling, which narrows the ground state's gap by 0.08 eV. DD-RSH-CAM's share of exact exchange falls from 100% at short range to 14% at long range, which is the inverse of the crystal's electronic permittivity, and is half way between at 0.4 Å.", "As the Fermi level rises through the gap, the defect's charge goes from +1 to −1. (+1/−1) lies 1.50 eV above the valence-band top and 0.40 eV below the conduction-band bottom. It takes more than one electron at once (negative U), and there the charge 0 lies 0.38 eV higher by a hydrogen-like estimate.", "Counting from the valence-band top, the study from r²SCAN+rVV10's energies, in HSE06's gap of 1.6 eV, has (+1/−1) at 1.20 eV. That puts (+1/−1) 0.36 eV below HSE06's conduction-band bottom.", "At a charge of +1, it has 1 Se at 1.50 Å. At a charge of −1, it has 2 Hg at 2.02 to 2.05 Å and 2 Ba at 2.82 to 2.88 Å."]}, "run_times": {"this_property": ["Our DFT code, r²SCAN DFPT permittivity and Born charges with their ground state (16 atoms, 60 k-points, 180-point k-mesh for the density and further k-points of its own for the field's response): 4.8 min on 16 vCPUs (Intel Xeon).", "Our DFT code, RPA@r²SCAN dielectric matrix at one q-point with its ground state (16 atoms, 2 k-points, 2,070 empty bands, 150 eV screening cutoff): 79 s on 16 vCPUs (AMD EPYC).", "Our DFT code, DD-RSH-CAM single point (16 atoms, 30 k-points): 2.0 min on 32 vCPUs (AMD EPYC).", "Our DFT code, DD-RSH-CAM's screened stand-in single point with band energies (16 atoms, 30 k-points, bands at 2 k-points): 3.0 min on 32 vCPUs (AMD EPYC).", "Our DFT code, r²SCAN single point, 2 runs (16 atoms): 19 s (24 k-points) and 53 s (80 k-points) on 4 vCPUs (AMD EPYC).", "Our DFT code, r²SCAN single point with band energies (16 atoms, 24 k-points, bands at 44 k-points): 22 s on 16 vCPUs (Intel Xeon).", "Our DFT code, r²SCAN single point with band energies, 2 runs (16 atoms, 24 k-points): 22 s (bands at 7 k-points) and 26 s (bands at 8 k-points) on 4 vCPUs (AMD EPYC).", "Our DFT code, HSE06 single point with band energies (16 atoms, 30 k-points, bands at 2 k-points): 3.6 min on 32 vCPUs (Intel Xeon).", "Our DFT code, r²SCAN single point with band energies (16 atoms, 40 k-points, bands at 4 k-points): 28 s on 4 vCPUs (AMD EPYC).", "Our DFT code, r²SCAN DFPT Γ-point phonons, permittivity and Born charges with their ground state (16 atoms, 60 k-points, 180-point k-mesh for the density and further k-points of its own for the field's response): 4.5 min on 16 vCPUs (AMD EPYC).", "pydefect, finite-size charge corrections, 13 runs: 2 to 3 s each on 4 vCPUs, summing to 28 s.", "Its runs, timed or not, include those on the perfect crystal, and the semilocal search for the defect's structures."]}}